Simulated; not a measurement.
{"formula": "Hf2Fe", "space_group": "I4/mcm", "property": "altermagnetism and spin splitting", "method": {"name": "r²SCAN", "program": "dft", "known_error": "Its classing of a given order agreed with a second analysis for all 137 antiferromagnets in our tests, so it is as sure as the calculated order and structure."}, "notes": ["The values leave out spin–orbit coupling.", "The remaining notes are on the crystal's structure and ground state.", "r²SCAN puts the magnetic metals Cr, Fe and Co too low in energy beside many of their compounds, so one that has been made can seem unstable, most of all where that element is among its competing phases.", "r²SCAN can give a metal moments that are too large, or that the real one lacks, and can choose the wrong order."], "caution": "The crystal's structure or ground state is in some doubt; see the notes after the results.", "structure": {"cell": {"a": 6.187, "c": 5.675}, "sites": [["Hf", "8h", 0.1783, 0.6783, 0], ["Fe", "4a", 0, 0, 0.25]], "relaxed_in": "r²SCAN", "starting_structure": "a calculated one from the Alexandria database"}, "values": {"is_altermagnet": false, "largest_spin_moment_within_a_sphere_μB": 1.09}, "ground_state": {"method": "r²SCAN", "program": "dft", "energy_above_hull_meV_per_atom": 125, "magnetic_order": "antiferromagnetic", "kind_of_order_is_decided_in_this_method": false}, "notes_on_the_results": {"notes": ["In the calculated order, spins are opposed in all of the Fe–Fe pairs at 2.84 Å. The real crystal's pattern can be another.", "It isn't an altermagnet, since an inversion takes one spin's atoms to the other's, which makes the two spins' bands the same at every k-point. None of the orders that were searched is one.", "The remaining notes are on the crystal's structure and ground state.", "Another structure of this formula, a measured one (COD 1525330) in space group Fd-3m, lies 44 meV per atom below the crystal.", "The magnetic order is undecided, since the lowest states are too close to rank with confidence."]}}